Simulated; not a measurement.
{"formula": "TiSnO4", "space_group": "I4_1md", "property": "point defect", "of": {"defect": "interstitial H"}, "method": {"name": "HSE06 supercell at one k-point, with the atoms held where r²SCAN left them after a search in PBEsol, and corrected for its size", "program": "VASP 6.6.1, with our DFT code for the band gap and the permittivities, and pydefect 0.10.1 for the correction", "known_error": "This sort of defect wasn't checked systematically, but donors' levels deeper than 0.1 eV were 0.3 eV from measured ones on average, and anion vacancies' 0.5 eV."}, "notes": ["Charges from +1 to −1 were calculated, in a supercell of 96 atoms whose images lie 11.2 Å apart. There, at one mean-value k-point, away from Γ, VASP relaxed twelve defect structures with PBEsol, and then, with r²SCAN, the best at each charge that the defect held. A relaxation stops, often at its first step in the second functional, once it is predicted to gain under 4 meV more in the first or 8 meV in the second, and that gain is counted. One that runs out of steps may have up to 50 meV left. The size correction (after Kumagai and Oba) uses a static permittivity of 26 to 137 by axis.", "Only its likeliest places were calculated, so a lower one may have been missed. Only the nearest neighbours are listed, so longer bonds may be left out.", "In such a compound of Ti, HSE06's gap may be too wide as well as too narrow, and the levels' depths err with it.", "The remaining notes are on the crystal's structure and ground state.", "The gap in r²SCAN is typically 20 to 30% too narrow, by our tests."], "structure": {"cell": {"a": 6.618, "c": 6.177}, "sites": [["Ti", "4a", 0, 0, 0], ["Sn", "4a", 0, 0, 0.4978], ["O", "8b", 0, 0.1932, 0.7589], ["O", "8b", 0, 0.1965, 0.2363]], "relaxed_in": "r²SCAN", "starting_structure": "a calculated one from the Alexandria database"}, "values": {"host_band_gap_eV": 3.44, "stable_charges": [1, 0], "further_charges_may_be_stable": true, "transition_levels": [{"charges": "+1/0", "above_valence_band_eV": 3.17, "below_conduction_band_eV": 0.27}]}, "ground_state": {"method": "r²SCAN", "program": "our DFT code", "energy_above_hull_meV_per_atom": 49, "magnetic_order": "none"}, "notes_on_the_results": {"notes": ["VASP then ran HSE06 on two of the defect's structures and on the perfect cell, with the atoms held. Those are the states that were stable in r²SCAN or might become so, and the hybrid hasn't tested any other charge. The valence-band top is the perfect cell's highest level, moved by r²SCAN's step from its k-point to the true top, and the gap of 3.4 eV is HSE06's by our DFT code. These values leave out spin–orbit coupling, which hardly changes the ground state's gap.", "As the Fermi level rises through the gap, the defect's charge goes from +1 to 0. (+1/0) lies 3.17 eV above the valence-band top and 0.27 eV below the conduction-band bottom. No negative state was found to be stable in the gap (but no starting structure put a second electron into the first one's distortion).", "Counting from the valence-band top, the study from r²SCAN's energies, in the same gap, has (+1/0) at 3.18 eV. That study's energy at a charge of 0 isn't plain r²SCAN's, whose self-interaction tends to spread a carrier. The trapped electron's energy is taken from its orbital, as calculated in the same structure without that carrier.", "At a charge of +1, it has 1 O at 0.99 Å. At a charge of 0, with one unpaired electron and 86% of the atoms' spin on one Ti, it has 1 O at 0.99 Å.", "The remaining notes are on the crystal's structure and ground state.", "Another structure of this formula, one from the Materials Project in space group Cmmm, lies 24 meV per atom below the crystal."]}, "run_times": {"this_property": ["Our DFT code, r²SCAN single point (12 atoms, 4×4×4 k-mesh): 8 s on 4 vCPUs (AMD EPYC).", "Our DFT code, HSE06 single point (12 atoms, 4×4×4 k-mesh): 14 s on 16 vCPUs (AMD EPYC).", "Our DFT code, r²SCAN single point with band energies (12 atoms, 5×5×5 k-mesh, bands at 4 k-points): 9 s on 4 vCPUs (AMD EPYC).", "Our DFT code, r²SCAN DFPT Γ-point phonons, permittivity and Born charges with their ground state (12 atoms, 5×5×5 k-mesh, further k-points of its own for the field's response): 26 s on 16 vCPUs (AMD EPYC).", "Our DFT code, r²SCAN DFPT Γ-point phonons with their ground state (12 atoms, 8×8×8 k-mesh): 53 s on 16 vCPUs (AMD EPYC).", "pydefect, finite-size charge corrections, 19 runs: 2 to 4 s each on 4 vCPUs, summing to 46 s.", "Its runs, timed or not, include those on the perfect crystal, and the semilocal search for the defect's structures."]}}